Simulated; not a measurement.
{"formula": "ScAuAl", "space_group": "P-62c", "property": "relaxed structure and formation energy", "method": {"name": "r²SCAN", "program": "our DFT code", "known_error": "On alloys and other crystals with few anions or none in our tests, it missed measured formation enthalpies by 0.05 eV per atom and volumes by 1.5% on average. Its competing phases and elements may have used one too. Put on one zero, their energies agreed within 0.13 meV per atom in nine of ten, but about one magnetic run in fifty ended in another state."}, "notes": ["DFT took every step of the relaxation. No distortion of lower symmetry was looked for, except any that an order of spins or orbitals brings, so the crystal may be unstable against one.", "The values with spin–orbit coupling rest on a further run, with no atom moved. All the others leave it out. In our tests on six compounds, our DFT code and VASP differed by 0.01 eV per atom on average in the coupling's effect on the formation energy.", "The hull is built from a list of measured and predicted phases of these elements, in the same method. Most of those were relaxed by a learned potential and then loosely by DFT, which in a few left the potential's cell as it was.", "In our tests the cohesive energies of 22 transition metals missed by 0.4 eV per atom on average, and a compound carries its elements' errors in proportion.", "The states at the Fermi level are averaged over about 0.1 eV.", "A label such as Au1 counts that element's sites, in the structure's order.", "The formation energy is relative to hcp Sc (ferromagnetic in r²SCAN, unlike the real metal; the moments lower it by about 40 meV per atom), fcc Au and fcc Al."], "caution": "Some of these results are doubtful; see the notes after them.", "structure": {"cell": {"a": 7.204, "c": 7.366}, "sites": [["Sc", "6h", 0.0132, 0.4111, 0.25], ["Au", "2b", 0, 0, 0.25], ["Au", "4f", "1/3", "2/3", 0.5185], ["Al", "6g", 0.7408, 0, 0]], "relaxed_in": "r²SCAN", "before_relaxation": {"source": "a calculated one from the Materials Project", "space_group": "P-62c", "cell": {"a": 7.245, "c": 7.472}, "sites": [["Sc", "6h", 0.0142, 0.41, 0.25], ["Au", "2b", 0, 0, 0.25], ["Au", "4f", "1/3", "2/3", 0.5195], ["Al", "6g", 0.74, 0, 0]]}}, "values": {"formation_energy_eV_per_atom": -0.827, "energy_above_hull_meV_per_atom": 0, "cohesive_energy_eV_per_atom": 4.51, "band_gap_eV": 0.0, "states_at_fermi_level_per_eV_per_atom": 0.4, "unenhanced_sommerfeld_coefficient_mJ_per_K2_per_mol_of_atoms": 0.94, "density_g_per_cm3": 8.09, "volume_Å3_per_atom": 18.39, "magnetic_order": "none", "formation_energy_with_spin_orbit_eV_per_atom": -0.866, "band_gap_with_spin_orbit_eV": 0.0, "states_at_fermi_level_with_spin_orbit_per_eV_per_atom": 0.33, "dimensions_of_bonding": 3, "is_polar": false, "nearest_neighbours_Å": {"Au–Al": 2.62, "Sc–Au": 2.84}, "neighbours": {"Sc": "5 Au (2 at 2.84, 2 at 2.89 and 1 at 2.92 Å), 6 Al (2 at 3.04, 2 at 3.11 and 2 at 3.19 Å) and 4 Sc (2 at 3.66 and 2 at 3.69 Å)", "Au1": "6 Al at 2.62 Å and 3 Sc at 2.92 Å", "Au2": "3 Al at 2.71 Å and 6 Sc (3 at 2.84 and 3 at 2.89 Å)", "Al": "4 Au (2 at 2.62 and 2 at 2.71 Å) and 6 Sc (2 at 3.04, 2 at 3.11 and 2 at 3.19 Å)"}, "shortest_distances_of_other_pairs_Å": {"Al–Al": 3.23, "Au–Au": 3.41}, "lowest_mixture_of_other_formulas": [{"formula": "ScAuAl2", "space_group": "Cmcm", "share_of_atoms": 0.667, "formation_energy_eV_per_atom": -0.669, "structure_is_from": "Alexandria"}, {"formula": "ScAu", "space_group": "Cmcm", "share_of_atoms": 0.333, "formation_energy_eV_per_atom": -0.86, "structure_is_by_analogy": true}], "energy_above_that_mixture_meV_per_atom": -94}, "notes_on_the_results": {"notes": ["The ScAu in the mixture lies 5 meV per atom below a measured form, which is in space group Pm-3m (COD 1510291).", "Another structure of this formula, one built by analogy with a form of LuAuAl, in space group P-62m, lies 4 meV per atom above the crystal, which counts as a tie, and has nearly the same volume.", "The relaxed crystal is itself among the listed phases, one from the Materials Project, and the Materials Project or the COD lists a sample in its space group.", "No lower state came from starting with parallel spins."]}, "run_times": {"relaxation_and_ground_state": ["Our DFT code, r²SCAN single point, 8 runs (18 atoms): from 14 s (5×5×5 k-mesh, light settings) to 34 s (5×5×5 k-mesh, spin-polarised, light settings) on 4 vCPUs (AMD EPYC), summing to 3.4 min.", "Our DFT code, r²SCAN relaxation, 5 runs (18 atoms): from 8 s (4×4×4 k-mesh, 5 steps) to 56 s (180 k-points, 18 steps) on 16 vCPUs (AMD EPYC), summing to 2.8 min.", "Our DFT code, r²SCAN single point with band energies (18 atoms, 6×6×6 k-mesh, bands at 80 k-points): 24 s on 16 vCPUs (AMD EPYC).", "Our DFT code, r²SCAN single point with density of states (18 atoms, 4×4×4 k-mesh, 8×8×8 k-mesh for the density of states): 13 s on 16 vCPUs (AMD EPYC).", "Our DFT code, r²SCAN+SOC single point with density of states (18 atoms, 4×4×4 k-mesh, 8×8×8 k-mesh for the density of states): 55 s on 16 vCPUs (AMD EPYC).", "Together these used 83 vCPU-minutes."]}}